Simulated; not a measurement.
{"material": "amorphous Si₅₃Ca₄₇ oxynitride with 16% N", "nominal_atomic_percent": {"Ca": 19.45, "N": 9.38, "O": 49.24, "Si": 21.93}, "how_its_cells_were_made": "The learned potential PET-MAD-S 1.6 cooled 6 melts of about 103 atoms (starting temperature 3800 to 4300 K) at 83 to 95 K/ps, with its pressure corrected to DFT's, to 45% of their starting temperature, and then to 300 K in a few ps. VASP, in r²SCAN+rVV10 without spin, then relaxed each glass's atoms and volume at 0 K. Springs kept the hot anions from pairing. So fast a quench leaves more disorder than a real glass has, and the composition may really crystallise or unmix.", "cells": 6, "density": {"method": "The volume that VASP's r²SCAN+rVV10 gave after the learned potential's quench.", "known_error": "It was 4% from the measured density (root mean square) in 45 oxide glasses and dense films.", "g_per_cm3": 2.88}, "thermal_conductivity": {"method": "Calculated by the harmonic theory of Allen and Feldman, in r²SCAN+rVV10 without spin, by our plane-wave PAW DFT code. That relaxed each cell's atoms again at its volume, to 0.003 eV/Å, and found its force constants by perturbation theory, at 500 eV and Γ. They were interpolated to 4×4×4 wavevectors, with the long-ranged forces of the Born charges. A mode's diffusivity sums its couplings to the others by the heat flux, and we gave that sum's delta function a Gaussian's standard deviation of 1.2 to 1.3 meV, which is four spacings of the lower half of the modes. The modes have Bose–Einstein statistics, and the structure is frozen at every temperature. Anharmonicity, the long free paths of sound waves, any electrons' heat and a film's interfaces are left out.", "known_error": "It usually reads low, and it failed its check on films. For about 55 bulk oxide glasses at room temperature, it gave a median 0.8 of the measured value, and 0.65 to 1.1 for eight in ten. About a quarter of those were measured as diffusivities, which we multiplied by our own heat capacities. For 19 oxide and nitride films the median was 0.8 too, but that range was 0.5 to 1.6, and it predicted the changes between one laboratory's films no better than assuming none. In–Zn and In–Ga–Zn oxides read 0.45 to 0.75, and no oxide of Hf or Zr could be checked. Other temperatures are nearly unchecked, and the cold values can be much lower still, as Si₃N₄'s was at 100 K.", "numerical_tests": "In tests on three to fourteen oxide cells each, other k-points, a higher cutoff or HSE06 moved the value at 300 K by under 2%. Twice the atoms moved Al₂O₃'s by 2%, and SiO₂'s by −1 ± 8%. VASP's force constants, with our own sum, agreed within 3% in two cells.", "cautions": ["Some of these results are doubtful; see the notes after them."], "at_300_k_w_per_m_k": 0.889, "its_standard_error_over_the_cells": 0.01, "by_cell_at_300_k_w_per_m_k": {"1": 0.836, "2": 0.923, "3": 0.908, "4": 0.855, "5": 0.908, "6": 0.903}, "thermal_diffusivity_at_300_k_mm2_per_s": 0.426, "by_temperature_w_per_m_k": {"100 K": 0.474, "150 K": 0.648, "200 K": 0.759, "250 K": 0.835, "300 K": 0.889, "400 K": 0.959, "500 K": 1.0, "600 K": 1.03}, "notes_on_the_results": {"cautions": ["In cell 5, some interpolated modes away from Γ are imaginary, and are left out."]}}, "minimum_thermal_conductivity": {"method": "Cahill and Pohl's formula, for comparison, with the speeds of sound from Voigt's averages of VASP's r²SCAN+rVV10 elastic constants. For those a learned potential proposed how the ions follow a strain.", "known_error": "For about 75 oxides and nitrides, the value at 300 K was a median 1.0 times the measured one, and 0.7 to 1.6 for eight in ten. Such cells' Young's moduli average about a fifth under the measured ones, so the speeds are probably a tenth low.", "longitudinal_and_transverse_speeds_km_per_s": [6.43, 3.53], "at_300_k_w_per_m_k": 1.1, "at_high_temperature_w_per_m_k": 1.3}, "thermodynamics": {"method": "Our harmonic sums over the same r²SCAN+rVV10 modes of our DFT code, at constant volume.", "known_error": "They weren't checked against measurements. They leave out anharmonicity, expansion, the glass transition and the configurational entropy.", "heat_capacity_j_per_g_k": {"100 K": 0.278, "150 K": 0.432, "200 K": 0.553, "250 K": 0.648, "300 K": 0.723, "400 K": 0.83, "500 K": 0.899, "600 K": 0.944}, "vibrational_entropy_at_300_k_j_per_k_and_mole_of_atoms": 16.5, "zero_point_energy_mev_per_atom": 86.7}, "vibrations": {"method": "Our sums over the same harmonic r²SCAN+rVV10 modes and Allen–Feldman diffusivities of our DFT code, with the cells pooled. A participation ratio is 1 where all atoms share a mode's energy equally.", "known_error": "They weren't checked against measurements. In four cells of various glasses, VASP's wavenumbers agreed within about 5 cm⁻¹ (root mean square). So small a cell describes the lowest band poorly, and overstates a localised mode's participation ratio.", "columns": ["per cent of the modes", "their mean diffusivity in mm²/s", "per cent of the conductivity at 300 K", "their mean participation ratio at Γ", "per cent of the infrared intensity at Γ, by the Born charges of every cell"], "by_wavenumber_per_cm": {"0 to 100": [5.6, 0.876, 16.9, 0.31, 0.9], "100 to 200": [16.1, 0.61, 32.8, 0.38, 3.6], "200 to 300": [16.8, 0.465, 24.3, 0.42, 7.8], "300 to 400": [13.5, 0.303, 11.4, 0.42, 7.4], "400 to 500": [12.1, 0.261, 7.6, 0.39, 12.0], "500 to 600": [7.5, 0.213, 3.3, 0.34, 5.3], "600 to 700": [4.3, 0.113, 0.8, 0.21, 3.1], "700 to 800": [4.1, 0.104, 0.6, 0.16, 5.4], "800 to 900": [4.8, 0.104, 0.5, 0.12, 14.3], "900 to 1000": [7.9, 0.164, 1.0, 0.17, 22.5], "1000 to 1100": [5.5, 0.232, 0.8, 0.15, 12.6], "1100 to 1200": [1.7, 0.149, 0.1, 0.04, 4.5], "1200 to 1300": [0.2, 0.076, 0.0, 0.02, 0.6]}}, "dielectric_response": {"method": "Perturbation theory in r²SCAN+rVV10 by our DFT code, on a shifted 2×2×2 mesh, with the ions' part from the harmonic modes at Γ. One soft mode can dominate that part in a cell, so these are medians over every cell.", "known_error": "These weren't themselves checked against measurements. In 356 oxide cells both constants were a median 2% above those of a method in VASP, whose static constant erred by about 25% against measured oxides. That one was 1.6 to 1.8 times too high for five of nine films with much La or Zr, and only 0.4 to 0.6 of the four highest measured constants, those of Nb₂O₅, SrTa₂O₆, LaLuO₃ and a bismuth borate.", "electronic_dielectric_constant": 2.94, "static_dielectric_constant": 9.64, "mean_born_charges_e": {"Ca": 2.36, "N": -2.17, "O": -1.88, "Si": 3.04}}, "run_times": ["r²SCAN+rVV10 relaxation, perturbation theory with a field and Allen–Feldman sums in our DFT code, 6 runs (97 to 106 atoms): 443 to 540 s each on 16 vCPUs (AMD EPYC)."]}